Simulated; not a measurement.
{"fragment": "MoCl5", "formula": "MoCl5", "face": "hexagonal MoSi₂(10-11)", "about": "Part of a network of reactions for the thermal atomic layer deposition of MoSi2 on itself. The slab was cut from the crystal at rev-vdW-DF2's lattice (a = 4.612, c = 6.600 Å), and is 6.8 Å thick, with its lowest 45% of atoms held and Si outermost. In rev-vdW-DF2 it had the lowest surface energy, by only 0.7%, of 24 endings of 6 low-index faces that aren't polar, each in its smallest cell, at chemical potentials midway between those of the film's equilibria with its two neighbouring solids. In rev-vdW-DF2's tests of this slab with Cl, CO and an adatom, a finer k-mesh than the energies' moved an energy of adsorption by up to 0.02 eV (1.5%), a wider cell (where the site was the same) by 0.02 eV (1.3%), and more held layers by 0.03 eV (2.0%), where the percentages are of those energies' mean size. The solid MoSi2 of a cycle's reactions is the usual form, against which this one's static energy is +0.028 eV an atom in rev-vdW-DF2. The film is taken to be this form of the crystal, though it may grow in another, or be amorphous.", "method": "Plane-wave PAW DFT. rev-vdW-DF2 made the structures and vibrations, from starts that learned potentials proposed, and r²SCAN+rVV10, optB88-vdW and RPBE are single points on those structures. optB88-vdW is close kin to rev-vdW-DF2, so their agreement shows little, and RPBE has no dispersion, so it binds large fragments too weakly. A star marks what is adsorbed. Each fragment is alone in its cell on a clean face, where a film that grows is crowded and rough. Energies are electronic, with no zero-point energy unless they say so. The slab is Mo18Si42, with its lowest 27 atoms held, in a cell of 1.07 nm² by 25 Å, with a dipole correction. Its k-mesh is 2×2 shifted for structures and 3×3 for energies, which are extrapolated from a Gaussian smearing of 0.2 eV. Each energy had a search for lower electronic states. rev-vdW-DF2's also tested for a magnet, and the other methods have spin only where it found one. Free molecules and solids were relaxed in rev-vdW-DF2 too, in cells and meshes of their own, and each method has one cutoff for them and the slab. Atoms count as bonded within 1.22 times the sum of their covalent radii plus 0.1 Å, and hollows of different stacking aren't told apart. Wavenumbers are with the slab held still, so by the reduced mass the stretch of a bond to one of its atoms is too low, by up to about half where that atom is much the lighter.", "search": "The learned potential PET-MAD relaxed 112 starts, which were made by bringing the free molecule down onto the face, and as that could put its centre on the slab, 72 more that were docked. It then tried 96 changes to the lowest. Another learned potential relaxed 144 more starts. DFT relaxed 5 of the proposed structures.", "known_errors": ["Against 9 binding energies of H, O and small molecules on Ru, Rh and Ir, derived from measurements, the mean absolute error was 0.33 eV (29% of the mean size) in rev-vdW-DF2, 0.49 (43%) in r²SCAN+rVV10, 0.33 (29%) in optB88-vdW and 0.29 (25%) in RPBE. In rev-vdW-DF2, all of them were too strong. RPBE's error is mostly that of NH₃ and two alkanes, which it binds too weakly or not at all. In rev-vdW-DF2, 7 differences between them of over 0.2 eV (0.61 on average) were 25% off, and 100% had the right sign. So rev-vdW-DF2 missed our pass mark (0.2 eV and 25%, with differences under 50% off and 85% right in sign). Trends between faces are barely tested. No measured case had a halogen, a precursor or a large ligand, or was on Mo or a compound.", "In all 26 whole reactions that were checked against tabulated enthalpies (of metal halides, carbonyls and RuO₄), all four methods put the way from the gaseous precursor to the film too far uphill, by a mean 1.6 to 1.9 eV a molecule (47% to 57% of the mean size). Their spread doesn't show this error, and how it's shared among the steps is unknown.", "A random 75 early fragments were searched again, about three times as hard and from another seed. In rev-vdW-DF2 that found a state over 0.1 eV lower (3% of a mean formation energy) in 6 of them, by at most 0.8 eV. The larger ones among them had had about 50 to 65 starts on PET-MAD, where later ones have 112."], "first_starts_that_became_something_else_on_PET-MAD": {"MoCl3* + 2 Cl*": 9, "MoCl4* + Cl*": 3}, "adsorption_energy_eV": {"reaction": "MoCl5(g) → MoCl5*", "unpaired_electrons_in_the_gas": 1, "rev-vdW-DF2": -3.06, "r²SCAN+rVV10": -3.48, "optB88-vdW": -3.0, "RPBE": -1.14, "range": "2.34 eV, 88% of their mean size (0.48 eV without RPBE)", "signs": "agree"}, "formation_energy_eV": {"reaction": "Mo(solid) + 5 HCl(g) → MoCl5* + 2.5 H2(g)", "rev-vdW-DF2": -3.73, "r²SCAN+rVV10": -4.25, "optB88-vdW": -4.02, "RPBE": -1.63, "range": "2.62 eV, 77% of their mean size (0.52 eV without RPBE)", "signs": "agree"}, "desorption": {"about": "Whole, by detailed balance with an ideal gas, assuming that every collision sticks with no barrier, on 15 sites a nm². It may react sooner. The adsorbate's atoms vibrate harmonically on a rigid slab, with imaginary modes and those under 50 cm⁻¹ raised to that, which understates the entropy of what is loosely bound.", "°C": [200, 300, 400], "rev-vdW-DF2_zero_point_change_on_adsorbing_eV": 0.03, "free_energy_of_adsorption_at_10_Pa_eV": {"rev-vdW-DF2": [-1.54, -1.24, -0.94], "r²SCAN+rVV10": [-1.96, -1.66, -1.36], "optB88-vdW": [-1.48, -1.18, -0.88], "RPBE": [0.38, 0.68, 0.98]}, "log10_rate_constant_per_s": {"rev-vdW-DF2": [-12.7, -7.2, -3.4], "r²SCAN+rVV10": [-17.2, -10.9, -6.6], "optB88-vdW": [-12.1, -6.7, -3.0], "RPBE": [7.7, 9.6, 10.9], "range": [24.9, 20.5, 17.5], "range_without_RPBE": [5.1, 4.2, 3.6]}}, "in_rev-vdW-DF2": {"bonded": "Mo to 2 Mo and 2 Si; Cl to 1 Si (×3); Cl to 1 Mo and 1 Si", "bonds_to_the_slab_Å": {"Mo1–Si(s)": [2.53, 2.6], "Mo1–Mo(s)": [3.23, 3.25], "Cl2–Si(s)": [2.21], "Cl3–Si(s)": [2.19], "Cl4–Si(s)": [2.32], "Cl5–Mo(s)": [2.5], "Cl5–Si(s)": [2.64]}, "own_bonds_Å": {"Mo1–Cl2": 2.54, "Mo1–Cl3": 2.58, "Mo1–Cl4": 2.48, "Mo1–Cl5": 2.42, "Mo1–Cl6": 2.37}, "bader_charge_e": -1.74, "bader_charges_e": {"Mo1": 1.17, "Cl2": -0.66, "Cl3": -0.64, "Cl4": -0.57, "Cl5": -0.55, "Cl6": -0.49}, "work_function_eV": {"clean": 5.07, "with_it": 5.5}, "d_band_centre_of_the_bonded_atoms_when_clean_eV": -0.19, "moment_of_the_cell_μB": 0.92, "largest_move_of_a_slab_atom_Å": 0.99, "wavenumbers_cm-1": "66 72 84 103 116 133 145 150 163 176 184 217 233 270 281 292 294 339", "poses_and_their_eV_above_it_on_the_structures_mesh": [["Mo to 2 Mo and 2 Si; Cl to 1 Si (×3); Cl to 1 Mo and 1 Si", 0.0], ["Mo to 1 Mo and 3 Si; Cl to 1 Si (×3); Cl to 1 Mo and 1 Si", 0.04], ["Mo to 1 Mo and 3 Si; Cl to 1 Si (×3); Cl to 1 Mo and 1 Si", 0.31], ["Mo to 1 Mo and 3 Si; Cl to 1 Si (×4)", 0.41], ["Mo to 1 Mo and 3 Si; Cl to 1 Mo; Cl to 1 Si (×3)", 0.47]], "structure_Å": "Mo1 0.00 0.00 1.30; Cl2 -1.58 -1.98 1.53; Cl3 1.95 -1.57 1.92; Cl4 1.39 1.94 1.98; Cl5 -2.08 1.23 1.17; Cl6 -0.41 -0.11 3.62; Mo(s) 0.01 -1.14 -1.73; Mo(s) -1.25 1.78 -1.12; Si(s) 1.24 1.52 -0.29; Si(s) 1.90 -0.97 -0.18; Si(s) -2.07 -2.37 -0.58; Si(s) -4.32 0.16 0.27"}, "notes_on_the_results": {"doubts": ["It moves an atom of the slab by 0.99 Å, so it doesn't simply lie on the face as that was cut."]}, "run_times": ["a search for a fragment's poses with the learned potential PET-MAD (66 atoms): 1,134 s on 16 vCPUs (Intel Xeon).", "relaxations with a learned potential, and not DFT (66 atoms): 21 s on one shared H100.", "rev-vdW-DF2 relaxation of a slab, 6 runs (60 to 66 atoms): 35 to 252 s each on 16 vCPUs (AMD EPYC, Intel Xeon).", "rev-vdW-DF2 single point on a slab, with a search for lower electronic states, 4 runs (60 to 66 atoms): 21 to 159 s each on 16 vCPUs (AMD EPYC, Intel Xeon).", "r²SCAN+rVV10 single point on a slab, with a search for lower electronic states, 2 runs (60 to 66 atoms): 94 to 126 s each on 16 vCPUs (AMD EPYC, Intel Xeon).", "optB88-vdW single point on a slab, with a search for lower electronic states, 2 runs (60 to 66 atoms): 38 to 420 s each on 16 vCPUs (Intel Xeon).", "RPBE single point on a slab, with a search for lower electronic states, 2 runs (60 to 66 atoms): 33 to 71 s each on 16 vCPUs (AMD EPYC, Intel Xeon).", "rev-vdW-DF2 force constants of an adsorbate by finite differences in the DFT code (66 atoms): 712 s on 16 vCPUs (AMD EPYC)."]}